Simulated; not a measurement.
{"material": "I-4 Ni₃P(110) on P-3m1 TiSe₂(0001)", "family": "joints between two conductors", "design": {"substrate": "TiSe2", "film": "Ni3P", "fit": 1}, "method": "One abrupt interface between two stoichiometric slabs in vacuum, at 0 K, with the film strained to the substrate. Indices are on the axes of each space group's standard setting. Each crystal was relaxed beforehand in r²SCAN+rVV10 in VASP. The learned potential PET-MAD ranked its faces and endings, and with D3 chose the arrangement, and but for magnetic metals and some other magnets set the film's thinning and inner displacements and each slab's far face, which DFT holds as they are. r²SCAN+rVV10 in our DFT code (PAW, 480 eV, dipole correction) relaxed up to 6 Å on each side of the interface, and the same atoms of each slab alone, for up to three pairs of endings. The values are those of the pair with the highest work of separation less the cost of its two cuts, which is the potential's less what the bare slabs gain in DFT.", "check_against_measurements": {"summary": "The works were compared with published values for 30 pairs. The 6 pairs of solid elements, whose values rest on estimated surface energies, were 0.27 J/m² off (root mean square), but the 24 of a metal on a carbide, nitride or boride, mostly measured as liquid drops and then raised by 28% (the median by which the solid metals' calculated surface energies exceed their liquids' measured surface tensions), were 1.3 J/m² too high on average, and their differences hardly beat predicting none (1.15 against 1.26 J/m²). The work functions of 41 faces, nearly all of elements, were 0.31 eV off, and 0.11 eV too low on average. Works between other compounds, and the distance, are unchecked. About a fifth of the library was added after this comparison: most of its magnets, ordered alloys and semimetals, every crystal of over 24 atoms, and those with Pr, Nd or a noble gas.", "properties": {"work of separation": {"bar": "missed, with an error in a change of 1.18 J/m², against a bar of 0.45 and 1.44 for predicting no change", "least_change_taken_as_resolved": "1.45 J/m²"}, "contact potential": {"bar": "missed, with an error in a change of 0.41 eV, against a bar of 0.30 and 0.82 for predicting no change", "least_change_taken_as_resolved": "0.45 eV"}}}, "warnings": ["Nothing tests how far the two crystals would react in time, or whether this interface could be grown. Other faces, endings or oxygen contents can give very different values."], "caution": "Some of these results are doubtful; see the notes after them.", "substrate": {"formula": "TiSe2", "space_group": "P-3m1", "lattice_lengths_A": [3.546, 3.546, 6.074], "face": "(0001)", "cells_in_the_ending": 1, "outer_planes_before_relaxing": "Se, Ti at 1.5 Å", "on_the_relaxed_bare_face": "each element's outermost atom lies at a depth of 0.0 Å for Se and 1.5 Å for Ti", "bare_work_function_eV": 5.51}, "film": {"formula": "Ni3P", "space_group": "I-4", "lattice_lengths_A": [8.844, 8.844, 4.317], "face": "(110)", "cells_in_the_ending": 1, "outer_planes_before_relaxing": "Ni₂, NiP at 0.4 Å, P at 1.0 Å, Ni at 1.3 Å", "on_the_relaxed_bare_face": "each element's outermost atom lies at a depth of 0.0 Å for Ni and 0.2 Å for P", "note": "The lattice lengths are the unstrained crystal's, and the bare levels the strained film's.", "bare_work_function_eV": 4.88}, "fit": "5 cells of Ni₃P(110) on 12 of TiSe₂(0001), with [1-1-5] along [1-100], in 130.7 Å² and 232 atoms; the film is strained by −1.4% and −1.8% in the plane and +1.9% along its normal", "values": {"work_of_separation_J_per_m2": 1.06, "shortest_distance_across_A": 2.31, "contact_potential_eV": -0.63}, "standard_errors": {}, "definitions": {"work_of_separation_J_per_m2": "The energy to part the interface into two relaxed slabs, with the film still strained.", "shortest_distance_across_A": "The shortest distance between an atom of the substrate and one of the film.", "contact_potential_eV": "The film's work function less the substrate's, on the bare faces that join."}, "search": ["the learned potential PET-MAD, with D3's dispersion, relaxed 32 placings, and has a work of separation of 1.22 J/m² for this one", "TiSe₂ ends, before relaxing and in one cell of its face, in Se, Ti at 1.5 Å", "Ni₃P ends, before relaxing and in one cell of its face, in Ni₂, NiP at 0.4 Å, P at 1.0 Å, Ni at 1.3 Å"], "other_endings": [], "bonding": "shortest distance across 2.31 Å (Ni–Se, the film's atom first); contacts within 1.17 times their covalent radii and 0.7 Å of both atoms' shortest: Ni–Se 9.2 per nm² at 2.31–2.55 Å", "structure": {"cell_A": [[0.0, 12.284, 0.0], [-10.638, -6.142, 0.0], [0.0, 0.0, 35.84]], "symbols": "Se Ti Se Se Ti Se Se Ti Se Se Ti Se Se Ti Se Se Ti Se Se Ti Se Se Ti Se Se Ti Se Se Ti Se Se Ti Se Se Ti Se Se Ti Se Se Ti Se Se Ti Se Se Ti Se Se Ti Se Se Ti Se Se Ti Se Se Ti Se Se Ti Se Se Ti Se Se Ti Se Se Ti Se Ni Ni P Ni P Ni Ni Ni Ni Ni Ni P Ni P Ni Ni Ni Ni P Ni P Ni Ni Ni Ni Ni Ni P Ni P Ni Ni Ni Ni P Ni P Ni Ni Ni Ni Ni Ni P Ni P Ni Ni Ni Ni P Ni P Ni Ni Ni Ni Ni Ni P Ni P Ni Ni Ni Ni P Ni P Ni Ni Ni Ni Ni Ni P Ni P Ni Ni Ni Ni P Ni P Ni Ni Ni Ni Ni Ni P Ni P Ni Ni Ni Ni P Ni P Ni Ni Ni Ni Ni Ni P Ni P Ni Ni Ni Ni P Ni P Ni Ni Ni Ni Ni Ni P Ni P Ni Ni Ni Ni P Ni P Ni Ni Ni Ni Ni Ni P Ni P Ni Ni Ni Ni P Ni P Ni Ni Ni Ni Ni Ni P Ni P Ni Ni", "substrate_atoms": 72, "positions_from_the_learned_potential_A": [[-7.09, -2.05, 6.73], [-8.87, -3.08, 8.25], [-8.87, -1.02, 9.77], [-7.11, -2.06, 12.72], [-8.86, -3.07, 14.29], [-8.84, -0.97, 15.78], [-3.55, -2.05, 6.73], [-5.33, 9.2, 8.25], [-5.32, -1.02, 9.77], [-3.55, -2.03, 12.65], [-5.27, 9.19, 14.13], [-5.32, -1.05, 15.7], [-5.32, 1.02, 6.73], [-7.1, -0.01, 8.25], [-7.1, 2.05, 9.77], [-5.38, 1.06, 12.68], [-7.09, -0.01, 14.19], [-7.13, 2.05, 15.77], [-7.09, 4.09, 6.73], [-8.87, 3.06, 8.25], [-8.87, 5.12, 9.77], [-7.16, 4.16, 12.8], [-8.92, 3.11, 14.3], [-8.94, 5.18, 15.91], [-1.78, 1.02, 6.73], [-3.55, -0.01, 8.25], [-3.55, 2.05, 9.77], [-1.77, 1.02, 12.7], [-3.61, 0.05, 14.13], [-3.59, 2.07, 15.71], [-3.55, 4.09, 6.73], [-5.33, 3.06, 8.25], [-5.32, 5.12, 9.77], [-3.58, 4.07, 12.63], [-5.36, 3.12, 14.2], [-5.19, 5.16, 15.75], [-5.32, 7.17, 6.73], [-7.1, 6.13, 8.25], [-7.1, -4.09, 9.77], [-5.37, 7.13, 12.7], [-7.1, 6.17, 14.36], [-6.97, -4.0, 15.8], [-8.87, -5.12, 6.73], [-0.01, 12.27, 8.25], [-0.0, 2.05, 9.77], [-8.87, -5.11, 12.83], [-0.06, 0.08, 14.33], [-0.09, 2.17, 15.85], [-0.0, 4.09, 6.73], [-1.78, 3.06, 8.25], [-1.78, 5.12, 9.77], [-10.6, -2.08, 12.68], [-1.79, 3.1, 14.13], [-1.75, 5.11, 15.69], [-1.78, 7.17, 6.73], [-3.55, 6.13, 8.25], [-3.55, 8.19, 9.77], [-1.74, 7.17, 12.63], [-3.51, 6.13, 14.08], [-3.51, 8.12, 15.69], [-8.87, 1.02, 6.73], [-0.01, 6.13, 8.25], [-0.0, 8.19, 9.77], [-8.86, 1.09, 12.74], [-0.0, 6.1, 14.13], [-0.08, 8.15, 15.72], [-0.0, 10.24, 6.73], [-1.78, 9.2, 8.25], [-1.78, -1.02, 9.77], [-10.63, 4.18, 12.78], [-1.8, 9.21, 14.14], [-1.9, -1.02, 15.71], [-5.2, 7.35, 29.11], [-3.64, 9.37, 29.05], [-5.74, -2.77, 28.94], [-1.16, 9.57, 28.79], [-0.56, 7.49, 28.42], [-2.71, 7.55, 27.95], [-4.88, 6.26, 26.98], [-4.86, 8.7, 26.95], [-2.82, 9.85, 26.58], [-0.72, 8.62, 26.46], [-2.99, 7.38, 25.58], [-6.11, -3.18, 25.24], [-5.4, 7.05, 24.63], [-1.03, 7.31, 24.68], [-4.12, 9.1, 24.3], [-1.58, 9.46, 24.27], [-6.21, -3.06, 22.92], [-2.53, 7.56, 22.94], [-4.64, 7.67, 22.5], [-0.11, 7.63, 22.57], [-1.52, 9.29, 21.98], [-3.71, 9.41, 21.64], [-5.96, 8.08, 20.7], [-3.82, 6.83, 20.59], [-1.78, 7.97, 20.27], [-1.8, 10.49, 20.22], [-4.1, 9.22, 19.27], [-5.07, 7.28, 18.81], [-6.59, -3.45, 18.17], [-2.08, 9.14, 18.46], [-3.08, 7.34, 17.93], [-0.45, 7.62, 18.0], [-0.95, -0.02, 29.11], [-10.02, -4.14, 29.05], [-1.48, 2.14, 28.94], [-7.55, -3.94, 28.79], [-6.94, 6.26, 28.42], [-9.09, 6.33, 27.95], [-0.63, 11.17, 26.98], [-0.61, 1.32, 26.95], [-9.21, -3.66, 26.58], [-7.1, 7.4, 26.46], [-9.37, 6.15, 25.58], [-1.86, 1.73, 25.24], [-1.14, -0.32, 24.63], [-7.41, 6.08, 24.68], [-10.5, -4.41, 24.3], [-7.96, -4.05, 24.27], [-1.95, 1.88, 22.93], [-8.91, 6.36, 22.94], [-0.38, 0.32, 22.52], [-6.49, 6.43, 22.55], [-7.91, -4.2, 21.95], [-10.1, -4.1, 21.6], [-1.68, 0.72, 20.75], [-10.19, 5.58, 20.64], [-8.16, 6.73, 20.3], [-8.17, -3.02, 20.14], [-10.52, -4.21, 19.19], [-0.78, -0.06, 18.87], [-2.27, 1.54, 18.33], [-8.5, -4.41, 18.47], [-9.4, 6.0, 18.07], [-6.88, 6.3, 17.98], [-7.33, -1.25, 29.11], [-5.76, 0.77, 29.05], [-7.87, 0.91, 28.94], [-3.29, 0.97, 28.79], [-2.69, -1.11, 28.42], [-4.83, -1.05, 27.95], [-7.01, -2.34, 26.98], [-6.99, 0.1, 26.95], [-4.95, 1.25, 26.58], [-2.85, 0.03, 26.46], [-5.11, -1.22, 25.58], [-8.24, 0.51, 25.24], [-7.52, -1.54, 24.63], [-3.15, -1.29, 24.68], [-6.25, 0.5, 24.3], [-3.71, 0.86, 24.27], [-8.33, 0.63, 22.93], [-4.65, -1.03, 22.95], [-6.77, -0.93, 22.52], [-2.24, -0.95, 22.57], [-3.65, 0.7, 21.98], [-5.84, 0.81, 21.66], [-8.08, -0.54, 20.74], [-5.93, -1.78, 20.62], [-3.9, -0.64, 20.29], [-3.92, 1.88, 20.2], [-6.18, 0.58, 19.3], [-7.17, -1.34, 18.84], [-8.66, 0.24, 18.32], [-4.17, 0.49, 18.47], [-5.16, -1.33, 18.01], [-2.53, -1.02, 17.99], [-3.07, 3.66, 29.11], [-1.51, 5.69, 29.05], [-3.61, 5.83, 28.94], [-9.68, -0.25, 28.79], [-9.07, -2.34, 28.42], [-0.58, 3.87, 27.95], [-2.76, 2.57, 26.98], [-2.74, 5.01, 26.95], [-0.7, 6.17, 26.58], [-9.23, -1.2, 26.46], [-0.86, 3.7, 25.58], [-3.99, 5.42, 25.24], [-3.27, 3.37, 24.63], [-9.54, -2.52, 24.68], [-1.99, 5.42, 24.3], [-10.09, -0.37, 24.27], [-4.08, 5.54, 22.91], [-0.4, 3.89, 22.93], [-2.51, 4.0, 22.49], [-8.62, -2.19, 22.56], [-10.04, -0.54, 21.96], [-1.59, 5.73, 21.6], [-3.82, 4.4, 20.68], [-1.7, 3.15, 20.6], [-10.31, -1.85, 20.25], [-10.3, 0.66, 20.18], [-1.99, 5.56, 19.2], [-2.91, 3.62, 18.79], [-4.46, 5.18, 18.15], [-10.62, -0.7, 18.43], [-0.98, 3.67, 17.67], [-9.01, -2.21, 17.94], [-9.46, 2.43, 29.11], [-7.89, 4.46, 29.05], [-9.99, 4.6, 28.94], [-5.42, 4.66, 28.79], [-4.82, 2.58, 28.42], [-6.96, 2.64, 27.95], [-9.14, 1.34, 26.98], [-9.12, 3.78, 26.95], [-7.08, 4.94, 26.58], [-4.97, 3.71, 26.46], [-7.24, 2.47, 25.58], [-10.37, 4.19, 25.24], [-9.65, 2.14, 24.63], [-5.28, 2.4, 24.68], [-8.38, 4.19, 24.3], [-5.83, 4.55, 24.27], [-10.46, 4.33, 22.94], [-6.78, 2.66, 22.95], [-8.9, 2.76, 22.53], [-4.36, 2.75, 22.56], [-5.78, 4.39, 21.96], [-7.97, 4.5, 21.66], [-10.19, 3.14, 20.77], [-8.05, 1.89, 20.65], [-6.02, 3.03, 20.3], [-6.03, 5.56, 20.16], [-8.31, 4.27, 19.31], [-9.27, 2.35, 18.87], [-0.12, 10.1, 18.45], [-6.32, 4.16, 18.47], [-7.25, 2.3, 18.07], [-4.66, 2.6, 17.95]], "relaxed_positions_A": [[-7.09, -2.05, 6.73], [-8.87, -3.08, 8.25], [-8.87, -1.02, 9.77], [-7.13, -2.07, 12.74], [-8.88, -3.09, 14.28], [-8.86, -1.01, 15.79], [-3.55, -2.05, 6.73], [-5.33, 9.2, 8.25], [-5.32, -1.02, 9.77], [-3.57, -2.05, 12.67], [-5.28, 9.18, 14.16], [-5.32, -1.07, 15.72], [-5.32, 1.02, 6.73], [-7.1, -0.01, 8.25], [-7.1, 2.05, 9.77], [-5.4, 1.05, 12.7], [-7.11, -0.04, 14.22], [-7.14, 2.03, 15.8], [-7.09, 4.09, 6.73], [-8.87, 3.06, 8.25], [-8.87, 5.12, 9.77], [-7.19, 4.15, 12.81], [-8.92, 3.08, 14.31], [-8.97, 5.16, 15.92], [-1.78, 1.02, 6.73], [-3.55, -0.01, 8.25], [-3.55, 2.05, 9.77], [-1.79, 1.01, 12.72], [-3.62, 0.04, 14.15], [-3.64, 2.07, 15.71], [-3.55, 4.09, 6.73], [-5.33, 3.06, 8.25], [-5.32, 5.12, 9.77], [-3.6, 4.07, 12.65], [-5.38, 3.11, 14.19], [-5.21, 5.14, 15.75], [-5.32, 7.17, 6.73], [-7.1, 6.13, 8.25], [-7.1, -4.09, 9.77], [-5.39, 7.13, 12.72], [-7.11, 6.17, 14.36], [-6.99, -4.03, 15.81], [-8.87, -5.12, 6.73], [-0.01, 12.27, 8.25], [-0.0, 2.05, 9.77], [-8.89, -5.13, 12.84], [-0.07, 0.07, 14.32], [-0.11, 2.15, 15.85], [-0.0, 4.09, 6.73], [-1.78, 3.06, 8.25], [-1.78, 5.12, 9.77], [-10.62, -2.09, 12.7], [-1.8, 3.1, 14.16], [-1.76, 5.09, 15.7], [-1.78, 7.17, 6.73], [-3.55, 6.13, 8.25], [-3.55, 8.19, 9.77], [-1.76, 7.15, 12.66], [-3.53, 6.12, 14.1], [-3.52, 8.1, 15.7], [-8.87, 1.02, 6.73], [-0.01, 6.13, 8.25], [-0.0, 8.19, 9.77], [-8.88, 1.06, 12.76], [-0.01, 6.09, 14.17], [-0.09, 8.13, 15.75], [-0.0, 10.24, 6.73], [-1.78, 9.2, 8.25], [-1.78, -1.02, 9.77], [-10.65, 4.15, 12.8], [-1.81, 9.2, 14.16], [-1.91, -1.03, 15.73], [-5.2, 7.35, 29.16], [-3.63, 9.38, 29.1], [-5.73, -2.77, 28.99], [-1.16, 9.58, 28.84], [-0.55, 7.49, 28.47], [-2.7, 7.56, 28.0], [-4.88, 6.26, 27.04], [-4.86, 8.7, 27.0], [-2.82, 9.86, 26.64], [-0.71, 8.63, 26.51], [-2.98, 7.39, 25.63], [-6.11, -3.18, 25.29], [-5.39, 7.06, 24.68], [-1.02, 7.31, 24.73], [-4.11, 9.1, 24.35], [-1.57, 9.46, 24.32], [-6.2, -3.05, 22.95], [-2.52, 7.58, 22.97], [-4.63, 7.68, 22.53], [-0.1, 7.63, 22.61], [-1.52, 9.3, 22.01], [-3.71, 9.42, 21.66], [-5.94, 8.09, 20.72], [-3.8, 6.85, 20.61], [-1.76, 7.98, 20.29], [-1.79, 10.5, 20.24], [-4.1, 9.24, 19.29], [-5.07, 7.29, 18.83], [-6.58, -3.46, 18.19], [-2.06, 9.15, 18.47], [-3.1, 7.37, 17.95], [-0.44, 7.61, 18.02], [-0.94, -0.02, 29.16], [-10.01, -4.14, 29.1], [-1.48, 2.15, 28.99], [-7.54, -3.94, 28.84], [-6.94, 6.26, 28.47], [-9.08, 6.33, 28.0], [-0.62, 11.18, 27.04], [-0.6, 1.33, 27.0], [-9.2, -3.66, 26.64], [-7.1, 7.4, 26.51], [-9.36, 6.16, 25.63], [-1.85, 1.74, 25.29], [-1.13, -0.31, 24.68], [-7.4, 6.09, 24.73], [-10.5, -4.41, 24.35], [-7.96, -4.05, 24.32], [-1.95, 1.89, 22.97], [-8.9, 6.36, 22.98], [-0.37, 0.33, 22.55], [-6.48, 6.44, 22.58], [-7.91, -4.2, 21.98], [-10.1, -4.09, 21.6], [-1.66, 0.73, 20.78], [-10.16, 5.59, 20.67], [-8.13, 6.73, 20.31], [-8.15, -3.02, 20.16], [-10.52, -4.18, 19.18], [-0.76, -0.04, 18.9], [-2.25, 1.55, 18.41], [-8.5, -4.41, 18.48], [-9.38, 5.99, 18.1], [-6.86, 6.28, 18.02], [-7.32, -1.25, 29.16], [-5.76, 0.78, 29.1], [-7.86, 0.92, 28.99], [-3.29, 0.98, 28.84], [-2.68, -1.11, 28.47], [-4.83, -1.04, 28.0], [-7.01, -2.34, 27.04], [-6.99, 0.1, 27.0], [-4.95, 1.26, 26.64], [-2.84, 0.03, 26.51], [-5.11, -1.21, 25.63], [-8.24, 0.51, 25.29], [-7.52, -1.54, 24.68], [-3.15, -1.28, 24.73], [-6.24, 0.51, 24.35], [-3.7, 0.86, 24.32], [-8.33, 0.64, 22.96], [-4.64, -1.02, 22.98], [-6.76, -0.92, 22.55], [-2.23, -0.94, 22.61], [-3.64, 0.71, 22.01], [-5.83, 0.81, 21.69], [-8.06, -0.53, 20.76], [-5.91, -1.76, 20.65], [-3.88, -0.63, 20.32], [-3.91, 1.88, 20.22], [-6.16, 0.59, 19.32], [-7.16, -1.34, 18.86], [-8.65, 0.24, 18.37], [-4.14, 0.48, 18.48], [-5.16, -1.32, 18.03], [-2.5, -1.03, 18.01], [-3.07, 3.67, 29.16], [-1.5, 5.69, 29.1], [-3.61, 5.83, 28.99], [-9.67, -0.25, 28.84], [-9.07, -2.33, 28.47], [-0.57, 3.87, 28.0], [-2.75, 2.58, 27.04], [-2.73, 5.01, 27.0], [-0.69, 6.17, 26.64], [-9.22, -1.2, 26.51], [-0.85, 3.7, 25.63], [-3.98, 5.42, 25.29], [-3.26, 3.37, 24.68], [-9.53, -2.51, 24.73], [-1.99, 5.42, 24.35], [-10.08, -0.36, 24.32], [-4.07, 5.56, 22.95], [-0.39, 3.9, 22.96], [-2.5, 4.01, 22.52], [-8.61, -2.18, 22.59], [-10.03, -0.53, 21.99], [-1.59, 5.74, 21.61], [-3.81, 4.42, 20.72], [-1.69, 3.16, 20.62], [-10.28, -1.85, 20.28], [-10.3, 0.67, 20.2], [-2.0, 5.58, 19.21], [-2.91, 3.64, 18.82], [-4.44, 5.2, 18.18], [-10.63, -0.7, 18.45], [-1.01, 3.69, 17.68], [-9.02, -2.22, 18.0], [-9.45, 2.44, 29.16], [-7.89, 4.46, 29.1], [-9.99, 4.6, 28.99], [-5.41, 4.66, 28.84], [-4.81, 2.58, 28.47], [-6.96, 2.64, 28.0], [-9.13, 1.35, 27.04], [-9.11, 3.78, 27.0], [-7.07, 4.94, 26.64], [-4.97, 3.71, 26.51], [-7.24, 2.47, 25.63], [-10.36, 4.19, 25.29], [-9.65, 2.14, 24.68], [-5.28, 2.4, 24.73], [-8.37, 4.19, 24.35], [-5.83, 4.55, 24.32], [-10.46, 4.34, 22.98], [-6.77, 2.67, 22.99], [-8.89, 2.76, 22.57], [-4.35, 2.76, 22.59], [-5.78, 4.4, 22.0], [-7.96, 4.5, 21.68], [-10.18, 3.15, 20.8], [-8.03, 1.9, 20.67], [-6.0, 3.04, 20.33], [-6.01, 5.56, 20.18], [-8.29, 4.27, 19.32], [-9.26, 2.35, 18.9], [-0.1, 10.1, 18.5], [-6.29, 4.13, 18.48], [-7.24, 2.29, 18.08], [-4.64, 2.57, 17.98]], "largest_force_eV_per_A": 0.019}, "notes_on_the_results": {"warnings": ["TiSe₂ has few states at its Fermi level, which its faces, strain or doping can therefore move, and it's calculated without spin–orbit coupling."]}, "run_times": ["structure search with the learned potential PET-MAD and D3 (232 atoms): 351 s on 16 vCPUs (AMD EPYC).", "r²SCAN+rVV10 relaxation of a slab in our DFT code, 3 runs (72 to 232 atoms): 116 to 901 s each on 16 vCPUs (Intel Xeon).", "r²SCAN+rVV10 single point of a slab in our DFT code (232 atoms): 800 s on 60 vCPUs (Intel Xeon).", "r²SCAN+rVV10 single point of a slab in our DFT code, 2 runs (72 to 160 atoms): 165 to 1,109 s each on 16 vCPUs (Intel Xeon)."]}